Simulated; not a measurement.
{"formula": "Cd2ZnO3", "space_group": "Imm2", "property": "self-trapping of a carrier as a small polaron", "of": {"carrier": "hole"}, "method": {"name": "r²SCAN supercell at one k-point, searched from several distortions in PBEsol, with the carrier's self-interaction avoided by taking its energy from an orbital of the distorted, neutral cell and its forces from a run with a twentieth of it", "program": "VASP 6.6.1, with our DFT code for the permittivities", "known_error": "In 34 cases in oxides and halides, of which only three were free holes, it agreed with measurement on whether a carrier traps itself."}, "notes": ["The remaining notes are on the crystal's structure and ground state.", "The gap of an oxide of Zn, Cd, In or tetravalent Sn in r²SCAN is often half the real one."], "caution": "Some of these results are doubtful; see the notes after them.", "structure": {"cell": {"a": 3.42, "b": 10.414, "c": 4.924}, "sites": [["Cd", "4d", 0, 0.3369, 0], ["Zn", "2a", 0, 0, 0.0044], ["O", "2b", 0, 0.5, 0.7157], ["O", "4d", 0, 0.1548, 0.7773]], "relaxed_in": "r²SCAN", "starting_structure": "a calculated one from the Alexandria database"}, "values": {"trapping_energy_eV": 0.0}, "ground_state": {"method": "r²SCAN", "program": "our DFT code", "energy_above_hull_meV_per_atom": 77, "magnetic_order": "none"}, "notes_on_the_results": {"notes": ["The supercell has 54 atoms, and its images lie 10.3 Å apart. In that cell, at one mean-value k-point, away from Γ, VASP relaxed two starting distortions with PBEsol, in which none bound the hole, and then the likeliest of them with r²SCAN. In r²SCAN, at that k-point, the undistorted cell's highest filled orbital is 71% on O, 16% on Zn and 13% on Cd, counting only what lies within spheres about the atoms.", "No self-trapped hole was found. From the likeliest starting structure it spread too far to count as localised in both functionals, even when the forces that it exerts on the atoms were artificially increased. So the trapping energy is given as 0. A large polaron, wider than the cell, isn't ruled out.", "A starting distortion around a single atom was calculated for O, and for no other element. The valence-band top is mixed with Zn's 3d levels, which r²SCAN puts too high. That favours a free hole, so a hole that would trap itself may have been missed."]}, "run_times": {"this_property": ["Our DFT code, r²SCAN single point (6 atoms, 120 k-points): 5 s on 4 vCPUs (Intel Xeon 6975P-C).", "Our DFT code, r²SCAN DFPT permittivity and Born charges with their ground state (6 atoms, 135 k-points): 6.2 min on 4 vCPUs (AMD EPYC 7R32).", "Our DFT code, r²SCAN DFPT Γ-point phonons with their ground state (6 atoms, 135 k-points): 12 min on 4 vCPUs (Intel Xeon 6975P-C).", "pydefect, finite-size charge corrections: 2 s on 4 vCPUs (AMD EPYC)."]}}